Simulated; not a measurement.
{"formula": "CuMn4O8", "space_group": "C2/m", "property": "magnetic ordering temperature, exchange couplings and magnons", "method": {"name": "r²SCAN linear response, with a classical Monte Carlo", "program": "The DFT code and UppASD 6.0.2"}, "notes": ["These values belong to the calculated collinear order, which may well not be the real one, and another order would have others.", "The spins are turned slightly, with all the electrons free to relax, and the energy is mapped on E = −Σ J e·e over pairs of unit vectors, so a positive J favours parallel spins.", "The response leaves out the U with which the crystal was relaxed.", "The model leaves out anisotropy, which can hold a collinear order against a small gain.", "The Curie–Weiss temperature is much rougher than an ordering temperature, and can have the wrong sign where couplings compete.", "A coupling's neighbours are the number of such pairs that an atom of its first site has, on average.", "An element's sites are numbered as they come in the structure.", "The remaining notes are on the crystal's structure and ground state.", "In our tests on ten oxides and oxychlorides of divalent Cu, the gap in r²SCAN with a U missed measured ones by 0.4 eV on average, and was from 1.0 too narrow to 0.4 too wide.", "r²SCAN+U can choose the wrong magnetic order, or give one to a crystal that really has none.", "Where Cu is beyond divalent, the gap and the moments can be false: r²SCAN with a U gave both to LaCuO₃, whose films are paramagnetic metals (Wang et al., arXiv:2504.07369, 2025)."], "caution": "Some of these results are doubtful; see the notes after them.", "values": {"curie_temperature_K": null, "mean_field_temperature_K": null, "curie_weiss_temperature_K": 25, "model_keeps_the_order": false, "magnon_bandwidth_meV": null, "mean_spins_with_what_they_induce_μB": {"Cu": 0.78, "Mn1": 3.92, "Mn2": 2.98}, "chief_couplings": [{"pair": "Cu–Mn2", "distance_Å": 2.68, "neighbours": 2, "spins": "opposed", "J_meV": -4.8}, {"pair": "Cu–Mn2", "distance_Å": 3.66, "neighbours": 4, "spins": "opposed", "J_meV": -10.4}, {"pair": "Mn1–Mn1", "distance_Å": 2.83, "neighbours": 1, "spins": "parallel", "J_meV": -25.9}, {"pair": "Mn1–Mn1", "distance_Å": 2.84, "neighbours": 1, "spins": "parallel", "J_meV": -20.6}, {"pair": "Mn1–Mn1", "distance_Å": 5.37, "neighbours": 2, "spins": "parallel", "J_meV": -1.7}, {"pair": "Mn2–Mn2", "distance_Å": 2.86, "neighbours": 2, "spins": "parallel", "J_meV": 1.3}, {"pair": "Mn1–Mn2", "distance_Å": 3.01, "neighbours": 2, "spins": "parallel", "J_meV": 12.1}, {"pair": "Mn1–Mn2", "distance_Å": 3.08, "neighbours": 2, "spins": "parallel", "J_meV": 11.9}, {"pair": "Cu–Mn1", "distance_Å": 3.86, "neighbours": 4, "spins": "opposed", "J_meV": -10.9}]}, "structure": {"cell": {"a": 9.996, "b": 5.669, "c": 7.178, "beta": 131.6}, "sites": [["Cu", "2a", 0, 0, 0], ["Mn", "4h", 0, 0.2493, 0.5], ["Mn", "4i", 0.2638, 0, 0.9918], ["O", "4i", 0.1746, 0, 0.6661], ["O", "4i", 0.3319, 0, 0.3167], ["O", "8j", 0.0847, 0.2282, 0.8884]], "relaxed_in": "r²SCAN+U (U = 3 eV on Cu and 1.7 eV on Mn)", "starting_structure": "a calculated one from the Alexandria database"}, "ground_state": {"method": "r²SCAN+U", "program": "dft", "energy_above_hull_meV_per_atom": 48, "magnetic_order": "ferrimagnetic"}, "notes_on_the_results": {"notes": ["In this calculation it is an insulator.", "All of one atom's couplings add up to: Cu +100, Mn1 +23.7, Mn2 +76.1 meV. In such a sum each counts as positive where it favours this order. The model fades them out between 7 and 14 Å, and each sum is of the faded ones, though the chief couplings are given whole. In the model, parallel spins lie 39 meV per spin above this order, with the structure held.", "Cooled in UppASD, the model ends in a spiral or canted state, 1.4 meV per spin below this order. That gain is 4.5% of the cooled state's energy. In that state the Mn1–Mn1 pairs at 2.83 Å that are parallel in this order have a mean cosine of +0.07, and the Mn1–Mn1 pairs at 2.84 Å that are parallel in this order have a mean cosine of +0.07.", "In a classical Monte Carlo (UppASD) the cooled state orders at 173 K, against 261 K in mean field. Since that state isn't the collinear order that was calculated, neither of its temperatures is given as a value. Couplings from small turns may not hold so far from the calculated order, so they suggest only that turning some spins would lower it. In a ferrimagnet the Curie–Weiss temperature describes only the susceptibility far above the transition, and says little about the transition itself.", "The response is on a k-mesh of 180 points, with a smearing of 0.05 eV.", "With the same couplings, quantum spins that all had one S would have mean-field and Curie–Weiss temperatures (S + 1)/S times as large as these classical ones. But the model's moments differ in size, and if the real spins do too, no such factor holds.", "For Cr, Mn, Fe and Ni, r²SCAN's couplings are usually too strong (judging by Alaei et al., arXiv:2504.15764). Classical spins order too low, which partly hides that in the temperature.", "On Cu, r²SCAN's magnons are probably too high, as Sr₂CuO₂Cl₂'s are by nearly half.", "The remaining notes are on the crystal's structure and ground state.", "Another structure of this formula, one from our own calculations in space group Pmn2_1, lies 44 meV per atom below the crystal."]}, "run_times": {"this_property": ["r²SCAN single point (13 atoms, 100 k-points, spin-polarised, light settings): 33 s on 4 vCPUs (AMD EPYC).", "r²SCAN single point with exchange couplings (13 atoms, 180 k-points, spin-polarised): 5.8 min on 16 vCPUs (Intel Xeon).", "UppASD, classical Heisenberg Monte Carlo temperature scan with the model's ground state (5 spins and 940 couplings per cell, supercells of some thousands of spins): 3.0 min on 2 vCPUs (AMD EPYC).", "Together these used 1.7 vCPU-hours."]}}